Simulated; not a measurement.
{"formula": "Na3Tb2DyS6", "space_group": "C2/m", "property": "refractive index and optical absorption", "method": {"name": "r²SCAN by independent particles, moved to HSE06's gap, without excitons, local fields, phonons or spin–orbit coupling", "program": "our DFT code", "known_error": "We have no test with 4f electrons held in the core, and in our tests on 54 other crystals with direct gaps over 1.2 eV, it missed the refractive index measured below the gap by 3% on average."}, "notes": ["The 4f electrons of Tb and Dy are held in the core, so every transition from or to them is missing, and the real crystal can absorb light below these onsets.", "The onsets share the error of HSE06's gap. In our tests on six semiconductors with 4f electrons in the core, HSE06's gap was narrower than the measured one, mostly an edge of absorption, by 0.35 eV on average and by up to 0.6.", "Coordinates of k are in the reciprocal axes of the conventional cell.", "The remaining notes are on the crystal's structure and ground state.", "Tb and Dy are calculated as trivalent, with their 4f electrons held in the core, so those moments and levels are left out. Their PAW files are pslibrary's, regenerated with an added f projector that was set by agreement with VASP.", "The gap in r²SCAN is usually too narrow, but the 4f levels that are left out, above all Pr's and Tb's, can really lie inside a wide gap, and make the real one narrower still."], "structure": {"cell": {"a": 6.899, "b": 11.951, "c": 7.008, "beta": 109.16}, "sites": [["Na", "2a", 0, 0, 0], ["Na", "4g", 0, 0.3333, 0], ["Tb", "4h", 0, 0.1667, 0.5], ["Dy", "2d", 0, 0.5, 0.5], ["S", "4i", 0.2442, 0, 0.7288], ["S", "8j", 0.2424, 0.334, 0.7289]], "relaxed_in": "r²SCAN", "starting_structure": "a calculated one from the Alexandria database"}, "values": {"refractive_index_at_long_wavelengths": 2.22, "electronic_permittivity": 4.93, "refractive_index_at_589_nm": 2.33, "refractive_index_at_589_nm_by_polarisation": {"perpendicular to the ab plane": 2.23, "along a": 2.37, "along b": 2.37}, "birefringence_at_long_wavelengths": 0.116, "birefringence_at_589_nm": 0.144, "abbe_number": 15, "onset_of_direct_absorption_at_1_per_μm_eV": 3.97, "onset_above_band_gap_eV": 0.79, "onset_of_direct_absorption_at_10_per_μm_eV": 4.03, "direct_absorption_at_589_nm_per_μm": 0, "efficiency_of_an_ideal_solar_cell_0.5_μm_thick_by_direct_absorption_percent": 0.0}, "ground_state": {"method": "r²SCAN", "program": "our DFT code", "energy_above_hull_meV_per_atom": 0, "magnetic_order_without_4f_moments": "none"}, "notes_on_the_results": {"notes": ["Every transition is moved up by 0.56 eV, which makes the least direct gap 3.55 eV, as in HSE06. The band gap in HSE06 is 3.18 eV, and without phonons nothing is absorbed between the two.", "The transition across r²SCAN's least direct gap, at a point near k = (0, 0.85, 0), is forbidden or nearly so: its Kane energy 2|p|²/m is under 0.01 eV. The first transition at that point whose mean Kane energy is 1 eV or more lies 0.53 eV higher.", "Direct absorption that is under 1 per μm, but can still matter in a thick piece, begins at the least direct gap of 3.55 eV.", "The polarisations' onsets lie close together: their spread, from where one reaches 1 per μm to where all do, is 0.02 eV.", "Up to 11 eV, the mean ε₂, smoothed by 0.1 eV, has peaks of 8.9 at 4.6 eV and 9.6 at 7.3 eV.", "Sunlight (AM1.5G) offers 1.1 mA/cm² above the band gap of 3.18 eV, of which a film 500 nm thick on a mirror, with no reflection at its front, absorbs 0.0 by direct transitions. With only the radiative loss of a perfect absorber with that gap, a film's efficiency would be 0.0%. With so indirect a gap a real film also absorbs with a phonon's help, as silicon does, and could be far more efficient."]}, "run_times": {"this_property": ["Our DFT code, HSE06 single point with band energies (12 atoms, 36 k-points, bands at 4 k-points): 2.1 min on 16 vCPUs (Intel Xeon).", "Our DFT code, r²SCAN single point with independent-particle optics (12 atoms, 4×4×4 k-mesh, 115 bands, k·p interpolation between the k-points): 2.1 min on 4 vCPUs (Intel Xeon).", "Our DFT code, r²SCAN single point with independent-particle optics (12 atoms, 4×4×4 k-mesh, 1 k-point for the optics, 39 empty bands): 28 s on 4 vCPUs (Intel Xeon).", "Together these used 44 vCPU-minutes."]}}